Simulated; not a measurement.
{"formula": "K2CuNbS4", "space_group": "Fddd", "property": "relaxed structure and ground state", "method": {"name": "r²SCAN", "program": "VASP 6.6.1", "in_general": "The crystal is relaxed with density functional theory in VASP, a plane-wave PAW code, using r²SCAN, a meta-GGA functional, with spin. DFT starts from a learned potential's guess (PET-MAD or PET-OMat) where that lies near the starting structure, and from the starting structure too where the guess goes far. A few collinear magnetic orders are tried wherever a moment survives, and the relaxation keeps the starting symmetry unless such an order lowers it. All this is at 0 K, for perfectly ordered crystals, without zero-point energy, spin–orbit coupling, a Hubbard U or long-range dispersion forces. VASP gives the energies, forces and stresses, and our own optimiser moves the atoms and the cell, with the stress corrected for the finite cutoff."}, "structure": {"origin_choice": 2, "cell": {"a": 5.543, "b": 13.192, "c": 23.222}, "sites": [["K", "16g", 0.125, 0.125, 0.4463], ["Cu", "8a", 0.125, 0.125, 0.125], ["Nb", "8b", 0.125, 0.125, 0.625], ["S", "32h", 0.1191, 0.2749, 0.9304]], "relaxed_in": "r²SCAN", "starting_structure": "a measured one from the Crystallography Open Database", "before_relaxation": {"space_group": "Fddd", "origin_choice": 2, "cell": {"a": 5.585, "b": 13.132, "c": 23.126}, "sites": [["K", "16g", 0.125, 0.125, 0.4465], ["Cu", "8a", 0.125, 0.125, 0.125], ["Nb", "8b", 0.125, 0.125, 0.625], ["S", "32h", 0.1139, 0.274, 0.931]]}}, "values": {"volume_Å3_per_atom": 26.53, "density_g_per_cm3": 2.84, "formation_energy_eV_per_atom": -1.246, "cohesive_energy_eV_per_atom": 4.21, "band_gap_eV": 2.21, "least_direct_gap_eV": 2.42, "magnetic_order": "none"}, "measured": ["Measured at an unlisted temperature: a = 5.585 Å, b = 13.132 Å and c = 23.126 Å (Zeitschrift für Kristallographie 211, 931, 1996; COD 8103944). The relaxed volume is 0.1% larger. In the measured cell, the relaxed fractional coordinates put every atom within 0.04 Å of its measured place."], "notes_on_the_results": {"notes": ["Relaxed K₂CuNbS₄: space group Fddd, 16 atoms in the primitive cell, 26.53 Å³ per atom, 2.84 g/cm³", "Neighbours: K has 8 S at 3.40 to 3.54 Å. Cu has 4 S at 2.33 Å and 2 Nb at 2.77 Å [CuS₄ tetrahedron, angles 105 to 113°]. Nb has 4 S at 2.29 Å and 2 Cu at 2.77 Å [NbS₄ tetrahedron]. S has 1 Nb at 2.29 Å, 1 Cu at 2.33 Å (Nb–S–Cu 74°) and 4 K at 3.40 to 3.54 Å. The shortest K–Cu distance is 3.94 Å and K–Nb 3.94 Å.", "Formation energy: −1.246 eV per atom, from bcc K (space group Im-3m), fcc Cu (space group Fm-3m), bcc Nb (space group Im-3m) and orthorhombic S₈ (space group Fddd).", "Magnetism: no moments survive from a start with parallel spins.", "Band gap (r²SCAN): 2.21 eV, indirect, from a point near k = (0.48, 0, 0.17) to a point near k = (0, 0, 0.67). The least direct gap is 2.42 eV, at a point near k = (0.47, 0, 0). Here k is in the reciprocal axes of the conventional cell."]}, "run_times": {"this_calculation": ["VASP, r²SCAN single point (16 atoms, 15 k-points, spin-polarised, light settings): 5.6 min on 4 vCPUs (AMD EPYC).", "VASP, r²SCAN single point (16 atoms, 81 k-points): 3.4 min on 16 vCPUs (AMD EPYC).", "The learned potential PET-OMat, finite-difference Hessian to precondition DFT's relaxation (16 atoms): 11 s on 4 vCPUs (Intel Xeon).", "VASP, r²SCAN relaxation (16 atoms, 15 k-points, 3 steps): 3.8 min on 16 vCPUs (Intel Xeon).", "VASP, r²SCAN single point with band energies (16 atoms, 20 k-points, bands at 85 k-points): 8.6 min on 16 vCPUs (AMD EPYC).", "Together these used 4.6 vCPU-hours."]}}